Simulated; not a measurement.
{"formula": "Mg4PdAg2", "space_group": "R-3m", "property": "orbital make-up of the electronic states", "method": {"name": "r²SCAN, with Löwdin's projections of the states", "program": "our DFT code", "known_error": "In our tests on 61 crystals, our DFT code and VASP agreed within 0.05 eV on a centre and 1 point on a share nine times in ten, but another choice of orbitals often changes a share by 10 to 60% of itself, and typically moves a centre by 0.1 eV, or by 0.3 for an early metal's d and 0.7 for a metal's p."}, "notes": ["Our DFT code projects the states on free atoms' orbitals, made orthogonal by Löwdin's method, and our own script averages over energy, so counts and shares are approximate.", "A shell's centre is the mean energy of the middle 80% of its filled states, over all its element's atoms, and its marks are the means around their 10% and 90% points. Its count includes its share of the bonds, so a formally empty shell has one too.", "Energies are from the Fermi level, and states are counted down to −12 eV. A shell may have gaps between its marks, so its centre is a mean and needn't be a level. Weight in a distant band can pull a mark far out, and the centre too.", "Densities of states are of both spins, and are converged to about 5%, except beside narrow peaks and in dips. Those at the Fermi level are averaged over about 0.1 eV, so beside a steep edge they take in its tail."], "caution": "Some of these results are doubtful; see the notes after them.", "values": {"filled_shells": {"Pd 4d": {"electrons_per_atom": 9.7, "centre_eV": -3.06, "lower_mark_eV": -4.3, "upper_mark_eV": -2.3}, "Ag 4d": {"electrons_per_atom": 9.9, "centre_eV": -5.48, "lower_mark_eV": -5.9, "upper_mark_eV": -4.8}}, "states_at_the_fermi_level_per_eV_per_atom": 0.36, "mean_states_per_eV_per_atom_in_ranges_from_the_fermi_level": {"−1.5 to 0 eV": 0.34, "−0.3 to 0 eV": 0.36, "0 to 0.3 eV": 0.32, "0 to 1.5 eV": 0.29}, "shares_at_the_fermi_level_percent": {"Pd 4d": 4, "Ag 4d": 2, "the rest": 94}, "states_at_the_fermi_level_per_eV_per_atom_of_its_element": {"Pd 4d": 0.11, "Ag 4d": 0.022}}, "structure": {"cell": {"a": 4.566, "c": 22.235}, "sites": [["Mg", "6c", 0, 0, 0.1264], ["Mg", "6c", 0, 0, 0.3765], ["Pd", "3a", 0, 0, 0], ["Ag", "6c", 0, 0, 0.2534]], "relaxed_in": "r²SCAN", "starting_structure": "a calculated one from the Alexandria database"}, "ground_state": {"method": "r²SCAN", "program": "our DFT code", "energy_above_hull_meV_per_atom": 51, "magnetic_order": "none"}, "notes_on_the_results": {"notes": ["Within 1.5 eV of the Fermi level the density of states, per eV and atom and averaged over about 0.1 eV, is highest (0.36) at −0.05 eV. Within 1.5 eV of the Fermi level it is lowest (0.25) at +0.60 eV.", "The rest of the states lies in shells that aren't named, such as most elements' outer s, or in no orbital, as between the atoms. At the Fermi level it is so large that the named shells are a poor description. Most metals' empty p shells aren't projected on, so their neighbours' counts and shares take in part of that weight."]}, "run_times": {"this_property": ["Our DFT code, r²SCAN single point with density of states (7 atoms, 9×9×9 k-mesh, 17×17×17 k-mesh for the density of states): 22 s on 16 vCPUs (AMD EPYC)."]}}